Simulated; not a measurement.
{"property": "migration barrier of a dopant or an impurity", "host": "Al2O3", "host_structure": "corundum", "guest": "Zr", "defect": "interstitial Zr", "charge": 4, "unpaired_electrons": 0, "choice_of_charge": "A rough first look in r²SCAN tried the charges +4, +3 and +2. This one was taken as the lowest of those over part of the gap. It needn't be the stable one at a given Fermi level.", "definition": "The highest point of the lowest path that was found on which the guest can travel without end in at least one direction, counted from the defect's lowest form (a form is a relaxed local minimum), at a fixed charge and spin. As for diffusion in equilibrium, the path needn't pass through that form, though a guest that starts there has to get out of it first. The guest may take a host atom's site while that atom stays beside it (within 3.3 Å for the lowest form, unless the path has a lower one, and about 4.7 Å on the way, or 0.3 Å more in the larger cell). It leaves out the energy to form the defect, and any trapping at others.", "method": "Plane-wave PAW DFT in our DFT code, on the host's r²SCAN lattice, with the supercell fixed and all atoms free. Forms were relaxed from many starts and joined by climbing-image elastic bands, in r²SCAN at 420 eV, in 80 sites with one mean-value k-point. The search then went on from its low forms and hops in 270 sites with the Γ point. In all it took 264 relaxations and 227 bands in r²SCAN. r²SCAN's barrier is from single points on the deciding structures, at 520 eV with one mean-value k-point. HSE06's adds to each of those the change from r²SCAN to HSE06 in the 80-site cell, where both relaxed the forms and the bands. HSE06 had no search of its own. The barrier has no spin polarisation. Single points at 420 eV, with the searches' k-points, then tested the lowest form and the highest saddle against r²SCAN's triplet and, if that lay under 2.5 eV above, against a start with opposite spins. Warnings about magnetism can come from those. A charged cell has a uniform background, and no correction, which would nearly cancel in a barrier. There is no zero-point, thermal, spin–orbit or added dispersion term.", "known_errors": "Against measured barriers of interstitials, r²SCAN missed 13 in covalent semiconductors, mostly silicon, by 0.11 eV on average (at worst 0.75 too low); 5 of H, Li and He in TiO₂, SnO₂ and In₂O₃ by 0.42 eV on average (at worst 1.15 too low); and 10 loosely measured ones, most in nitrides, by 0.43 eV on average (at worst 1.15 too low). HSE06 did about as well. None was of a halogen or in HfO₂, ZrO₂ or Al₂O₃, and a measured barrier can include trapping or be along a harder direction. The search can miss a lower form or path. A second one, with other random starts and twice the effort, moved 3 of 97 barriers by over 0.1 eV. VASP, on the same structures, came within 0.02 eV of 18 r²SCAN barriers of closed-shell defects in hosts with a gap, on average, and 0.11 at worst.", "doubts": ["Some of these results are doubtful; see the notes after them."], "migration_barrier_eV": {"r2SCAN": 4.26, "HSE06": 4.19}, "r2SCAN_barrier_is_for_travel": "in all three dimensions", "directions": {"about": "These are r²SCAN's as relaxed, and those by extent count from form A. Directions and planes are in the conventional cell, and stand for their equivalents, which together may span more dimensions than one path does. All but the lowest had a lighter search, and so are upper bounds.", "r2SCAN_barriers_by_extent_of_travel_eV": {"in all three dimensions": 4.26}, "if_it_never_rests_on_a_host_site": {"r2SCAN_barrier_eV": 4.81, "from_a_form_whose_r2SCAN_energy_is_eV": 0.51, "which_is": "Zr 0.8 Å from a site of Al, with a displaced Al atom 2.6 Å from it. Nearest to the guest are 3 O at 1.90 Å and 3 O at 2.29 Å."}}, "path": {"about": "Structures and energies here are r²SCAN's as relaxed, before the final single points, and energies count from form A. A letter stands for all of a form's copies by symmetry, and a hop may be taken either way. Up to five of the lowest forms are listed, with those on the path. Other atoms than those named may lie well off their sites.", "forms": {"A": {"r2SCAN_energy_eV": 0.0, "is": "Zr on a site of Al, with a displaced Al atom 3.0 Å from it. Nearest to the guest are 6 O at 1.92 to 2.31 Å."}, "B": {"r2SCAN_energy_eV": 0.51, "is": "Zr 0.8 Å from a site of Al, with a displaced Al atom 2.6 Å from it. Nearest to the guest are 3 O at 1.90 Å and 3 O at 2.29 Å."}, "C": {"r2SCAN_energy_eV": 0.53, "is": "Zr on a site of Al, with a displaced Al atom 3.0 Å from it. Nearest to the guest are 6 O at 1.95 to 2.18 Å."}, "D": {"r2SCAN_energy_eV": 0.9, "is": "Zr 0.3 Å from a site of Al, with a displaced Al atom 2.9 Å from it. Nearest to the guest are 6 O at 1.92 to 2.31 Å."}, "E": {"r2SCAN_energy_eV": 1.04, "is": "Zr on a site of Al, with a displaced Al atom 3.0 Å from it. Nearest to the guest are 6 O at 1.89 to 2.28 Å."}, "F": {"r2SCAN_energy_eV": 1.92, "is": "Zr 0.8 Å from a site of Al, with a displaced Al atom 2.7 Å from it. Nearest to the guest are 3 O at 1.88 to 1.97 Å and 3 O at 2.21 to 2.32 Å."}, "G": {"r2SCAN_energy_eV": 1.99, "is": "Zr 0.7 Å from a site of Al, with a displaced Al atom 2.6 Å from it. Nearest to the guest are 6 O at 1.90 to 2.31 Å."}, "H": {"r2SCAN_energy_eV": 2.7, "is": "Zr 0.5 Å from a site of Al, with a displaced Al atom 2.5 Å from it. Nearest to the guest are 6 O at 1.90 to 2.28 Å."}}, "hops": [{"hop": 1, "between": ["A", "C"], "largest_moves": "Al by 1.4 Å", "r2SCAN_energies_along_it_eV": [0.0, 0.48, 1.01, 0.74, 0.53]}, {"hop": 2, "between": ["C", "F"], "largest_moves": "Al by 2.7 Å and Zr by 0.7 Å", "r2SCAN_energies_along_it_eV": [0.53, 1.31, 3.06, 3.43, 3.79, 3.4, 2.35, 1.92]}, {"hop": 3, "between": ["F", "B"], "largest_moves": "Al by 1.5 Å", "r2SCAN_energies_along_it_eV": [1.92, 2.22, 1.76, 0.9, 0.51]}, {"hop": 4, "between": ["B", "G"], "largest_moves": "Al by 1.6 Å", "r2SCAN_energies_along_it_eV": [0.51, 1.26, 2.26, 2.12, 1.99]}, {"hop": 5, "between": ["G", "H"], "largest_moves": "Al by 1.1 Å", "r2SCAN_energies_along_it_eV": [1.99, 2.43, 2.85, 2.77, 2.7]}, {"hop": 6, "between": ["H", "H"], "largest_moves": "Zr by 2.0 Å", "r2SCAN_energies_along_it_eV": [2.7, 3.15, 4.26, 3.52, 2.88, 2.7], "is_the_highest": true}], "a_sequence_of_hops_that_repeats": [1, 2, 3, 4, 5, 6, 5, 4, 4, 5, 6, 5, 4, 3, 2, 1], "at_the_highest_saddle": "Nearest to the guest are 4 O at 1.87 to 2.09 Å and 1 O at 2.33 Å."}, "r2SCAN_as_relaxed_by_sites_in_the_supercell_eV": {"80": 4.51, "270": 4.26, "80, for the larger cell's form and saddle": 4.51}, "structures": {"about": "The cells are the host's r²SCAN ones. The atoms are those within 4.5 Å of the guest, in Å from it, as r²SCAN relaxed them. The saddle needn't lie beside the lowest form.", "space_group": "R-3c (167)", "conventional_cell_ang": [[4.759, 0.0, 0.0], [-2.379, 4.121, 0.0], [0.0, 0.0, 12.995]], "supercell_ang": [[-7.138, -12.364, 0.0], [-7.138, 12.364, 0.0], [0.0, -8.242, -12.995]], "lowest_form": ["Zr 0.00 0.00 0.00", "O 0.91 -1.54 0.69", "O 0.65 1.74 0.69", "O -1.92 0.17 0.68", "O 1.35 0.06 -1.56", "O -0.90 -1.18 -1.56", "O -1.01 1.45 -1.48", "Al 2.39 -1.39 -0.71", "Al -0.09 0.03 -2.94", "Al -2.56 1.50 -0.43", "O 2.94 -0.04 0.62", "Al -2.56 -1.40 -0.72", "Al -0.07 2.96 -0.70", "O -1.76 -2.48 0.63", "O 1.50 0.18 2.74", "Al 2.34 1.48 1.54", "O -0.85 -1.35 2.74", "Al -0.13 -2.77 1.56", "O -1.73 2.77 0.63", "Al 2.30 -1.35 2.01", "O -1.00 1.50 2.86", "Al -2.53 1.50 1.90", "Al -2.55 -1.32 2.03", "O 1.53 -2.79 -1.52", "Al -0.05 2.90 2.06", "Al -0.12 -2.71 -2.39", "Al 2.29 1.47 -2.39", "O -3.30 0.17 -1.49", "O 1.53 2.93 -1.52", "Al -0.10 0.08 3.70", "Al -2.50 1.46 -2.75", "O 0.62 -1.43 -3.69", "O 0.77 1.46 -3.66", "O 3.05 -2.59 0.63", "O 1.33 -2.69 2.85", "O -1.73 0.19 -3.76", "O -3.95 -1.28 0.63", "O 0.56 4.13 0.65", "O 1.57 2.73 2.85", "O 0.61 -4.19 0.66", "O 3.18 2.84 0.66", "O -3.22 0.18 2.91", "O -4.06 1.53 0.63", "O 3.91 1.34 -1.51", "O 3.95 -1.19 -1.54", "O -1.05 -4.03 -1.50"], "highest_saddle": ["Zr 0.00 0.00 0.00", "O -0.31 -0.59 -1.75", "O 0.58 1.06 1.45", "O 0.48 -1.70 1.04", "O -1.75 -0.39 1.07", "O -0.28 2.00 -1.17", "O 2.01 0.78 -1.17", "Al -1.15 1.07 2.11", "Al 1.43 -0.59 -2.23", "Al 1.47 -0.41 2.49", "O -2.54 0.81 -1.30", "Al -1.20 0.85 -2.60", "Al -1.10 -1.96 1.96", "O 2.75 -0.44 1.17", "O 2.04 -1.98 -1.28", "Al -1.21 -2.06 -2.15", "O -1.83 2.39 1.14", "O -0.35 -0.42 3.22", "Al 1.31 2.31 -2.02", "Al 1.31 -3.17 0.13", "O -0.16 -3.22 -1.21", "Al 1.45 2.49 1.96", "Al -3.46 -0.43 -0.40", "O -2.71 -1.95 -1.15", "O 0.62 0.84 -3.40", "Al -1.05 3.50 -0.30", "Al 3.62 0.81 0.22", "O 0.38 3.65 1.06", "O -1.81 -3.33 1.01", "O 2.97 2.37 1.01", "O 0.57 -1.87 -3.46", "O -1.84 -0.67 -3.48", "O -0.33 2.27 3.29", "O 2.07 1.09 3.33", "O -2.62 0.94 3.17", "Al -3.54 -0.51 2.36", "O -4.12 0.78 1.02", "O 2.21 -1.86 3.23", "O 2.04 3.73 -1.14", "Al 1.36 -3.33 -2.54", "O 2.87 -0.55 -3.32", "O -2.52 -1.82 3.19", "O -0.35 -3.09 3.21"]}, "notes_on_the_results": {"doubts": ["2 of the search's elastic bands or relaxations gave no result, which could hide a lower path."]}, "warnings_in_any_run_including_those_set_aside": {"cutoff_below_recommended": "The cutoff of 420 eV is below the recommended 500 eV.", "changed_orbitals": "An atom's p, d or f electrons moved to other orbitals or atoms between two SCF runs.", "changed_spin": "The magnetic moment of an atom or the cell changed by 0.2 Bohr magnetons between two SCF runs.", "neb_end_point": "The last end point is at least 0.505 eV higher than another geometry on the same side of the energy maximum, so the barrier from this end point is underestimated.", "barrier_in_doubt": "The path is highest at an end point, so it has no barrier, to the accuracy of force_tolerance."}, "run_times": ["a first look at one charge, with several r²SCAN relaxations side by side, in our DFT code (81 atoms): 227 s on 16 vCPUs (AMD EPYC).", "a stretch of the search, which is many r²SCAN relaxations and elastic bands, in our DFT code, 3 runs (81 to 271 atoms): 1,594 to 6,125 s each on 16 vCPUs (AMD EPYC).", "r²SCAN single point, in our DFT code, 2 runs (81 atoms): 15 to 17 s each on 16 vCPUs (AMD EPYC).", "r²SCAN single point, at the higher cutoff and on the finer mesh, in our DFT code, 2 runs (271 atoms): 48 to 50 s each on 16 vCPUs (AMD EPYC).", "relaxations in r²SCAN and then in HSE06, in our DFT code (81 atoms): 38 s on 16 vCPUs (AMD EPYC).", "elastic bands in r²SCAN and then in HSE06, with their ends' relaxations, in our DFT code (81 atoms): 165 s on 16 vCPUs (AMD EPYC).", "HSE06 single point, in our DFT code (81 atoms): 37 s on 16 vCPUs (AMD EPYC).", "r²SCAN single points that test a closed shell against spin-polarised states, in our DFT code, 3 runs (81 to 271 atoms): 37 to 138 s each on 16 vCPUs (AMD EPYC)."]}